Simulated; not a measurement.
{"formula": "Ba2CaAl2As4", "space_group": "C2/m", "property": "point defect", "of": {"defect": "Pm on Ca's site"}, "method": {"name": "HSE06 supercell at one k-point, with the atoms held where r²SCAN+rVV10 left them after a search in PBEsol, and corrected for its size, with the 4f electrons of Pm held in the core, as many as Pm³⁺ has", "program": "VASP 6.6.1, with our DFT code for the band gap and the permittivities, and pydefect 0.10.1 for the correction", "known_error": "This sort of defect wasn't checked systematically, but donors' levels deeper than 0.1 eV were 0.3 eV from measured ones on average, and anion vacancies' 0.5 eV; any level at which the 4f shell of Pm gains or loses an electron is missing, and so is any charge that needs one."}, "notes": ["Charges from +1 to −1 were calculated, in a supercell of 54 atoms whose images lie 11.0 Å apart. There, at one mean-value k-point, away from Γ, VASP relaxed ten defect structures with PBEsol, and then, with r²SCAN+rVV10, the best at each charge that the defect held. A relaxation stops, often at its first step in the second functional, once it is predicted to gain under 4 meV more in the first or 8 meV in the second, and that gain is counted. One that runs out of steps may have up to 50 meV left. The size correction (after Kumagai and Oba) uses a static permittivity of 15.1 to 17.9 by axis.", "Only the nearest neighbours are listed, so longer bonds may be left out.", "A shallow level's depth isn't the hybrid's own, since the model takes its mass and permittivity from the study in r²SCAN."], "caution": "Some of these results are doubtful; see the notes after them.", "structure": {"cell": {"a": 15.914, "b": 4.129, "c": 7.767, "beta": 109.65}, "sites": [["Ba", "4i", 0.1235, 0, 0.5445], ["Ca", "2a", 0, 0, 0], ["Al", "4i", 0.3296, 0, 0.0231], ["As", "4i", 0.2106, 0, 0.181], ["As", "4i", 0.475, 0, 0.2502]], "relaxed_in": "r²SCAN+rVV10", "starting_structure": "a calculated one from the Alexandria database"}, "values": {"host_band_gap_eV": 0.84, "stable_charges": [1, 0], "transition_levels": [{"charges": "+1/0", "above_valence_band_eV": 0.82, "below_conduction_band_eV": 0.01, "kind": "shallow donor"}]}, "ground_state": {"method": "r²SCAN+rVV10", "program": "our DFT code", "energy_above_hull_meV_per_atom": 5, "magnetic_order": "none"}, "notes_on_the_results": {"notes": ["VASP then ran HSE06 on two of the defect's structures and on the perfect cell, with the atoms held. Those are the states that were stable in r²SCAN or might become so, and the hybrid hasn't tested any other charge. The valence-band top is the perfect cell's highest level, moved by r²SCAN's step from its k-point to the true top, and the gap of 0.8 eV is HSE06's by our DFT code.", "As the Fermi level rises through the gap, the defect's charge goes from +1 to 0. (+1/0) is shallow: no deeper state of its electron was found, and a hydrogen-like model with a calculated band mass of 0.31 free-electron masses binds it by roughly 0.015 eV. No negative state was found to be stable in the gap.", "Counting from the valence-band top, the study from r²SCAN+rVV10's energies, in the same gap, has (+1/0) shallow, about 0.015 eV from the conduction-band bottom by a hydrogen-like model.", "At a charge of +1, it has 6 As at 2.94 to 3.12 Å and 4 Al at 3.49 Å, where Ca had 6 As at 2.95 to 3.17 Å and 4 Al at 3.46 Å.", "The 4f electrons of Pm are held in the core, so any band edge, level or trapping that they would bring is left out. At a charge of −1 the extra electrons spread widely from each of the search's usual starting structures that settled in PBEsol, whose conduction band lies too low. So four distorted starting structures were relaxed again at a k-point where that band lies 0.07 eV higher. None gave a settled structure with those electrons localised in the gap. A DX centre isn't ruled out.", "The remaining notes are on the crystal's structure and ground state.", "At its size, the gap in r²SCAN+rVV10 is typically 20 to 40% too narrow, by our tests, and can be under half the real one."]}, "run_times": {"this_property": ["Our DFT code, r²SCAN single point, 2 runs (9 atoms): 9 s (48 k-points) and 16 s (160 k-points) on 4 vCPUs (AMD EPYC).", "Our DFT code, r²SCAN single point with band energies (9 atoms, 96 k-points, bands at 178 k-points): 15 s on 16 vCPUs (AMD EPYC).", "Our DFT code, r²SCAN single point with band energies, 2 runs (9 atoms, 96 k-points): 19 s (bands at 32 k-points) and 19 s (bands at 26 k-points) on 4 vCPUs (AMD EPYC).", "Our DFT code, HSE06 single point with band energies (9 atoms, 80 k-points, bands at 2 k-points): 2.4 min on 16 vCPUs (AMD EPYC).", "Our DFT code, r²SCAN single point with band energies (9 atoms, 80 k-points, bands at 4 k-points): 10 s on 4 vCPUs (AMD EPYC).", "Our DFT code, r²SCAN DFPT Γ-point phonons, permittivity and Born charges with their ground state (9 atoms, 160 k-points, further k-points of its own for the field's response): 95 s on 16 vCPUs (AMD EPYC).", "pydefect, finite-size charge corrections, 10 runs: 2 s each on 4 vCPUs (Intel Xeon), summing to 20 s.", "Its runs, timed or not, include those on the perfect crystal, and the semilocal search for the defect's structures."]}}